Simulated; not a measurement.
{"material": "amorphous SiO₂/largely crystalline HfO₂ with an oxide layer of 50% La and 50% U", "family": "dipole layers between amorphous silica and largely crystalline hafnia", "design": {"dopant": "U", "codopant": "La", "share": 50}, "added_cations_1e14_per_cm2": {"La": 3.63, "U": 3.63}, "method": "Learned potentials made this structure. NEP89 quenched the two films, and PET-MAD relaxed them, and then, with every mass set to 25 u, melted the middle of the stack at 5000 K, held it at 3200 K for 4.5 ps, cooled it to 1400 K in 9 ps and then to 100 K, and relaxed it. r²SCAN at 500 eV (PAW, Γ point, dipole correction) then relaxed it for up to 12 steps, towards 0.12 eV/Å. Atoms tagged 0 stayed where the potentials put them, and those tagged 2 moved as one body. The undoped stacks' and crystalline oxides' values were calculated beforehand in the DFT code, with the same PAW files. A threshold shift is the vacuum step of a blank, which is the same stack with a layer of HfO₂, less this stack's.", "check_against_measurements": "This method missed its check: for six elements, differences between mean shifts were 0.32 V off, where 0.25 was allowed and predicting no change gives 0.44. That supports a large change's direction, and not its size. The other quantities are unchecked. No measured shift was compared for U.", "limits": "There is no silicon channel, gate metal or fixed charge, and the layer was put at the interface by hand. The potentials have no explicit long-range electrostatics. PET-MAD's energies favour large dipoles more than r²SCAN's do, so it probably exaggerates differences between layers. The slab's free faces can set its gap. The melt's height is fixed by an assumed volume for each oxide, which the added thickness mostly repeats.", "note": "This is one small glass. Its step scatters from glass to glass by 0.6 to 1.2 V, depending on the layer, so only the mean of many is a prediction. A state's shares are as the DFT code divides it among the atoms, and another division would give other shares.", "zero_of_the_shifts": "The blank only adds HfO₂ to HfO₂, which should shift nothing, yet its vacuum step lies 0.26 ± 0.05 V from that of the stack with no layer, for an unknown cause. So the zero of these shifts is unsure by about that much, and those from the blank were mostly more negative than the measured ones.", "threshold_shift_of_all_cells_V": {"mean": -0.339, "standard_error": 0.064, "cells": 125, "mean_from_the_stack_with_no_layer": -0.081}, "left_out_of_the_mean_because": "the gap was under 0.2 eV", "r2SCAN": {"vacuum_step_hafnia_less_silica_eV": -2.506, "slab_gap_eV": 0.031, "highest_filled_state_shares": {"O": 0.94, "Si": 0.05, "Hf": 0.0, "La": 0.0, "U": 0.0}, "lowest_empty_state_shares": {"O": 0.11, "Si": 0.0, "Hf": 0.01, "La": 0.0, "U": 0.88}, "threshold_shift_V": 1.335, "largest_force_left_eV_per_angstrom": 0.11, "dopants": {"La": {"effective_coordination_number": 5.33, "oxygen_bond_angstrom": 2.428, "share_of_its_oxygens_on_Si": 0.25, "share_of_its_oxygens_on_Hf": 0.4}, "U": {"effective_coordination_number": 5.14, "oxygen_bond_angstrom": 2.059, "share_of_its_oxygens_on_Si": 0.0, "share_of_its_oxygens_on_Hf": 0.71}}, "Si_O_Si_bridges": 46, "oxygens_on_one_Si": 4, "O_O_bonds": 0}, "structure_from_the_learned_potentials": {"cell_angstrom": [10.5, 10.5, 30.0], "elements": "O O O O O Si Si O O O O O O O Si O O Si O O O Si Si Si Si O O Si O O O Si O Si O O O O O O O Si O O O Si O Si O O Si Si O O Si O Si O O Si Si O O O Si O Si O O Si O Si Hf Hf Hf Hf Hf O O O O Hf O O Hf O Hf Hf Hf O O O O Hf O Hf O O O O O O O O O O O O O O O Hf Hf O Hf O Hf O O O Hf O Hf O O O O Hf O Hf O Hf Hf Hf O O O O O O O O O Hf O O La La U O O O O O O O La O O O U O U O O U O O La O", "tags": "11101111001111100001111010001011000001101101100001000001001011000110000121212121212221212211122211122221221121121221221211112211111121221221221111111111111111111111111111", "positions_angstrom": [[6.881, 6.171, 17.295], [2.983, 8.569, 13.055], [2.153, 4.614, 10.142], [6.349, 4.383, 5.854], [6.984, 8.984, 9.391], [3.465, 6.973, 12.819], [1.847, 4.575, 11.722], [4.023, 6.373, 14.181], [3.03, 7.819, 6.206], [0.044, 4.913, 8.584], [10.329, 0.231, 10.139], [8.081, 3.523, 12.204], [8.299, 10.009, 11.697], [6.204, 5.105, 11.638], [3.68, 9.801, 12.107], [4.617, 9.996, 6.374], [5.6, 1.878, 5.86], [1.66, 4.864, 8.641], [2.139, 3.711, 7.608], [2.18, 6.037, 12.353], [7.248, 7.607, 11.606], [6.573, 3.546, 11.573], [2.573, 9.786, 9.098], [7.954, 4.515, 6.118], [6.028, 6.595, 11.06], [3.749, 8.804, 8.555], [10.024, 2.492, 7.54], [2.183, 3.877, 5.987], [6.504, 2.914, 10.083], [4.959, 3.397, 7.933], [0.252, 9.736, 12.677], [9.55, 3.139, 11.575], [3.728, 3.622, 5.558], [8.817, 10.15, 6.254], [9.662, 0.844, 5.522], [1.021, 2.878, 5.392], [1.15, 9.013, 8.553], [5.267, 9.669, 12.356], [6.27, 6.534, 9.456], [2.187, 6.271, 8.045], [0.27, 4.155, 11.984], [3.914, 2.272, 11.887], [5.723, 0.973, 8.333], [9.4, 8.4, 9.967], [2.582, 0.757, 8.551], [6.803, 7.678, 8.405], [1.872, 5.429, 5.579], [10.202, 9.527, 9.037], [5.679, 7.827, 7.236], [2.88, 9.641, 10.72], [5.149, 3.364, 6.306], [10.038, 2.383, 5.912], [9.385, 9.998, 7.755], [8.171, 4.303, 7.734], [5.798, 0.552, 6.751], [4.133, 2.179, 10.286], [9.48, 3.697, 8.482], [8.848, 3.365, 5.372], [9.858, 1.684, 12.206], [4.233, 8.568, 7.041], [7.97, 8.756, 10.663], [9.311, 3.131, 9.982], [7.244, 10.468, 6.371], [8.555, 5.945, 5.602], [9.135, 7.288, 6.321], [2.856, 3.434, 12.313], [5.279, 2.329, 9.121], [8.223, 7.359, 7.68], [0.26, 7.228, 6.498], [1.817, 6.752, 6.534], [8.934, 8.699, 5.519], [9.899, 0.142, 11.698], [0.911, 1.356, 24.192], [4.941, 4.953, 20.4], [3.505, 3.107, 23.107], [7.725, 10.142, 19.419], [8.754, 6.606, 23.084], [4.211, 3.076, 20.858], [2.389, 4.855, 22.811], [5.399, 8.329, 15.975], [7.634, 4.857, 22.799], [7.923, 3.017, 19.0], [4.876, 3.111, 24.58], [7.318, 10.101, 24.617], [6.17, 1.355, 24.203], [8.999, 3.028, 20.93], [3.506, 6.608, 23.104], [2.261, 1.802, 16.699], [8.752, 10.106, 23.083], [2.062, 3.104, 24.628], [6.576, 4.397, 19.44], [1.315, 8.442, 18.87], [1.128, 5.178, 18.746], [6.171, 4.856, 24.2], [10.12, 3.106, 24.559], [0.915, 4.854, 24.194], [1.664, 1.317, 18.533], [1.055, 10.222, 20.608], [9.37, 6.505, 17.382], [4.915, 1.363, 22.622], [4.916, 8.357, 22.62], [7.319, 6.607, 24.615], [2.061, 6.607, 24.621], [4.17, 2.821, 16.139], [7.635, 8.356, 22.796], [10.162, 1.36, 22.602], [6.265, 9.965, 20.863], [9.281, 4.24, 15.917], [10.163, 8.36, 22.604], [1.027, 6.666, 20.716], [6.831, 1.587, 19.833], [6.172, 8.354, 24.199], [5.157, 8.302, 20.485], [7.319, 3.108, 24.617], [0.914, 8.358, 24.191], [3.712, 6.669, 20.934], [3.504, 10.11, 23.103], [4.875, 10.11, 24.575], [3.687, 10.118, 20.914], [2.06, 10.107, 24.624], [5.056, 1.231, 20.573], [8.972, 6.586, 20.798], [10.451, 8.441, 20.475], [9.255, 1.292, 18.796], [10.121, 6.608, 24.558], [4.875, 6.608, 24.58], [10.392, 6.508, 15.08], [0.684, 5.381, 16.788], [2.283, 6.559, 16.907], [2.439, 6.694, 19.126], [4.033, 5.427, 18.691], [0.028, 4.792, 20.48], [8.752, 3.107, 23.084], [0.003, 1.489, 20.476], [2.387, 1.359, 22.809], [10.163, 4.855, 22.606], [9.054, 10.177, 20.995], [2.39, 8.36, 22.811], [4.913, 4.861, 22.621], [5.388, 0.513, 15.366], [10.119, 10.112, 24.557], [7.634, 1.356, 22.806], [1.417, 3.56, 16.435], [2.507, 10.064, 19.141], [9.001, 8.523, 19.069], [7.091, 10.446, 17.415], [4.557, 5.922, 16.293], [9.203, 1.218, 16.229], [5.968, 2.515, 15.322], [6.464, 8.491, 18.846], [7.523, 1.71, 14.51], [6.414, 4.512, 15.144], [6.288, 6.618, 20.532], [7.576, 7.232, 14.575], [3.092, 10.14, 16.916], [3.892, 8.408, 18.844], [0.676, 9.008, 14.703], [3.393, 0.893, 12.566], [4.51, 0.647, 18.677], [5.431, 2.734, 12.512], [8.403, 5.804, 15.387], [9.065, 9.779, 15.097], [5.13, 9.774, 17.208], [1.068, 3.126, 20.647], [0.956, 0.784, 15.664], [7.883, 6.54, 18.956], [7.29, 2.64, 17.088], [9.13, 4.656, 18.974], [6.898, 9.596, 13.937], [4.567, 7.038, 11.594]]}, "structure_after_r2SCAN": {"cell_angstrom": [10.5, 10.5, 30.0], "elements": "O O O O O Si Si O O O O O O O Si O O Si O O O Si Si Si Si O O Si O O O Si O Si O O O O O O O Si O O O Si O Si O O Si Si O O Si O Si O O Si Si O O O Si O Si O O Si O Si Hf Hf Hf Hf Hf O O O O Hf O O Hf O Hf Hf Hf O O O O Hf O Hf O O O O O O O O O O O O O O O Hf Hf O Hf O Hf O O O Hf O Hf O O O O Hf O Hf O Hf Hf Hf O O O O O O O O O Hf O O La La U O O O O O O O La O O O U O U O O U O O La O", "tags": "11101111001111100001111010001011000001101101100001000001001011000110000121212121212221212211122211122221221121121221221211112211111121221221221111111111111111111111111111", "positions_angstrom": [[6.754, 5.993, 16.788], [2.986, 8.576, 12.924], [2.154, 4.576, 10.127], [6.349, 4.383, 5.854], [6.967, 8.997, 9.363], [3.421, 6.993, 12.604], [1.796, 4.584, 11.687], [4.053, 6.306, 13.883], [3.03, 7.819, 6.206], [0.044, 4.913, 8.584], [10.3, 0.263, 10.098], [8.05, 3.564, 12.203], [8.29, 10.014, 11.645], [6.171, 5.139, 11.633], [3.659, 9.85, 12.001], [4.617, 9.996, 6.374], [5.6, 1.878, 5.86], [1.66, 4.864, 8.641], [2.139, 3.711, 7.608], [2.089, 6.087, 12.234], [7.201, 7.635, 11.556], [6.544, 3.582, 11.542], [2.563, 9.822, 9.022], [7.954, 4.515, 6.118], [6.0, 6.604, 10.99], [3.749, 8.804, 8.555], [10.024, 2.492, 7.54], [2.183, 3.877, 5.987], [6.478, 2.925, 10.074], [4.959, 3.397, 7.933], [0.278, 9.714, 12.554], [9.514, 3.141, 11.56], [3.728, 3.622, 5.558], [8.817, 10.15, 6.254], [9.662, 0.844, 5.522], [1.021, 2.878, 5.392], [1.15, 9.013, 8.553], [5.246, 9.699, 12.151], [6.313, 6.494, 9.413], [2.187, 6.271, 8.045], [0.232, 4.155, 11.972], [3.855, 2.299, 11.835], [5.723, 0.973, 8.333], [9.4, 8.392, 9.959], [2.586, 0.766, 8.422], [6.803, 7.678, 8.405], [1.872, 5.429, 5.579], [10.202, 9.527, 9.037], [5.679, 7.827, 7.236], [2.807, 9.75, 10.654], [5.149, 3.364, 6.306], [10.038, 2.383, 5.912], [9.385, 9.998, 7.755], [8.171, 4.303, 7.734], [5.798, 0.552, 6.751], [4.09, 2.187, 10.247], [9.48, 3.697, 8.482], [8.848, 3.365, 5.372], [9.812, 1.684, 12.2], [4.233, 8.568, 7.041], [7.965, 8.766, 10.615], [9.272, 3.13, 9.978], [7.244, 10.468, 6.371], [8.555, 5.945, 5.602], [9.135, 7.288, 6.321], [2.816, 3.462, 12.305], [5.262, 2.325, 9.106], [8.223, 7.359, 7.68], [0.26, 7.228, 6.498], [1.817, 6.752, 6.534], [8.934, 8.699, 5.519], [9.884, 0.151, 11.653], [0.778, 1.23, 23.693], [4.8, 4.805, 19.927], [3.372, 2.98, 22.608], [7.58, 10.008, 18.906], [8.62, 6.48, 22.584], [4.057, 2.942, 20.377], [2.256, 4.729, 22.312], [5.275, 8.196, 15.563], [7.501, 4.731, 22.3], [7.767, 2.891, 18.53], [4.743, 2.984, 24.081], [7.185, 9.974, 24.118], [6.037, 1.228, 23.704], [8.858, 2.9, 20.426], [3.373, 6.482, 22.605], [2.24, 1.699, 16.295], [8.618, 9.98, 22.584], [1.929, 2.978, 24.129], [6.401, 4.274, 18.905], [1.14, 8.304, 18.386], [0.951, 5.068, 18.273], [6.038, 4.73, 23.701], [9.987, 2.98, 24.06], [0.782, 4.727, 23.695], [1.483, 1.183, 18.075], [0.892, 10.084, 20.141], [9.212, 6.361, 16.869], [4.782, 1.236, 22.122], [4.783, 8.23, 22.121], [7.186, 6.48, 24.116], [1.928, 6.48, 24.121], [4.114, 2.845, 15.782], [7.502, 8.229, 22.297], [10.029, 1.233, 22.103], [6.097, 9.837, 20.31], [9.225, 4.039, 15.496], [10.03, 8.234, 22.105], [0.899, 6.538, 20.254], [6.657, 1.47, 19.337], [6.039, 8.227, 23.7], [5.025, 8.141, 20.01], [7.186, 2.981, 24.118], [0.781, 8.231, 23.692], [3.581, 6.535, 20.451], [3.371, 9.983, 22.604], [4.742, 9.983, 24.076], [3.539, 9.994, 20.423], [1.927, 9.981, 24.125], [4.884, 1.102, 20.065], [8.846, 6.491, 20.309], [10.286, 8.298, 19.988], [9.092, 1.159, 18.302], [9.988, 6.481, 24.059], [4.742, 6.482, 24.081], [10.277, 6.311, 14.634], [0.595, 5.231, 16.307], [2.156, 6.446, 16.451], [2.281, 6.566, 18.661], [3.836, 5.248, 18.254], [-0.126, 4.669, 19.997], [8.619, 2.981, 22.585], [-0.135, 1.36, 19.973], [2.254, 1.232, 22.31], [10.03, 4.728, 22.107], [8.896, 10.038, 20.487], [2.257, 8.234, 22.311], [4.78, 4.735, 22.122], [5.115, 0.396, 14.971], [9.986, 9.986, 24.058], [7.501, 1.229, 22.306], [1.38, 3.435, 16.016], [2.32, 9.926, 18.682], [8.859, 8.38, 18.55], [6.838, 10.325, 16.959], [4.444, 5.598, 15.917], [9.22, 1.205, 15.751], [5.863, 2.328, 14.928], [6.351, 8.278, 18.368], [7.39, 1.418, 14.134], [6.34, 4.305, 14.721], [6.156, 6.458, 20.072], [7.509, 7.077, 14.24], [2.849, 9.899, 16.466], [3.736, 8.27, 18.399], [0.695, 8.866, 14.538], [3.38, 0.921, 12.544], [4.258, 0.582, 18.153], [5.382, 2.76, 12.46], [8.301, 5.591, 14.948], [9.072, 9.658, 14.902], [4.909, 9.618, 16.759], [0.917, 3.006, 20.153], [0.95, 0.754, 15.222], [7.728, 6.423, 18.462], [7.188, 2.52, 16.617], [8.948, 4.563, 18.506], [6.866, 9.425, 13.74], [4.498, 7.054, 11.369]]}, "run_times": ["melt and quench of 2 cells with the learned potential PET-MAD, 64 runs (170 atoms): 2,102 to 7,234 s each on 4 vCPUs (AMD EPYC, Intel Xeon).", "r²SCAN relaxation, 128 runs (170 atoms): 391 to 4,549 s each on 16 vCPUs (AMD EPYC, Intel Xeon).", "HSE06 single point, 4 runs (170 atoms): 601 to 2,364 s each on 16 vCPUs (AMD EPYC, Intel Xeon)."]}